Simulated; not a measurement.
{"formula": "DyFeO3", "space_group": "Pnma", "property": "relaxed structure and ground state", "method": {"name": "PBE0", "program": "our DFT code", "in_general": "The crystal is relaxed with density functional theory in our DFT code, a plane-wave PAW code, using PBE0, a hybrid functional with a quarter of exact exchange, with spin. DFT starts from a learned potential's guess (PET-MAD or PET-OMat) where that lies near the starting structure, and from the starting structure too where the guess goes far. A few collinear magnetic orders are tried wherever a moment survives, and the relaxation keeps the starting symmetry unless such an order lowers it. All this is at 0 K, for perfectly ordered crystals, without zero-point energy, spin–orbit coupling, a Hubbard U or long-range dispersion forces. Here r²SCAN relaxes each crystal first and searches its magnetic orders. PBE0 then relaxes it again on a coarser k-mesh, and its energy is corrected to the usual mesh by the change that r²SCAN shows between the two. In HSE06, where we tested it, that leaves an error of about 2 meV per atom in an insulator, and up to 20 in a metal. Where both functionals give a crystal no moments and a gap of over 0.15 eV, and r²SCAN shows that the coarser mesh displaces its structure, that is corrected in the same way.", "caveats": ["Holding 4f in the core can leave false steps in formation energy against La and Lu, which keep it in the valence. We haven't measured them in PBE0. A frozen 4f shell overstates the lanthanides' contraction. In our r²SCAN tests against measured cells, insulators' volumes were typically 2% too large with Pr or Nd and 1 to 2% too small with Dy to Tm, against 0.5% too large with Y, La or Lu.", "Our PAW files hold the 4f electrons of Dy in the core, as those of a trivalent ion, so its 4f moments and levels are left out unless a method treats that shell by name."]}, "notes": ["Dy is calculated as trivalent, with its 4f electrons held in the core, so their moment and levels are left out. Its PAW file is pslibrary's, regenerated by Quantum ESPRESSO 7.5's atomic code with an added f projector that was set by agreement with VASP.", "Holding 4f in the core can leave false steps in formation energy against La and Lu, which keep it in the valence. We haven't measured them in PBE0. A frozen 4f shell overstates the lanthanides' contraction. In our r²SCAN tests against measured cells, insulators' volumes were typically 2% too large with Pr or Nd and 1 to 2% too small with Dy to Tm, against 0.5% too large with Y, La or Lu."], "structure": {"cell": {"a": 5.583, "b": 7.603, "c": 5.269}, "sites": [["Dy", "4c", 0.0687, 0.25, 0.4808], ["Fe", "4a", 0, 0, 0], ["O", "4c", 0.46, 0.25, 0.612], ["O", "8d", 0.1958, 0.5577, 0.6937]], "relaxed_in": "PBE0", "starting_structure": "a measured one from the Crystallography Open Database", "before_relaxation": {"space_group": "Pnma", "cell": {"a": 5.596, "b": 7.629, "c": 5.301}, "sites": [["Dy", "4c", 0.0666, 0.25, 0.4828], ["Fe", "4a", 0, 0, 0], ["O", "4c", 0.4626, 0.25, 0.6081], ["O", "8d", 0.1967, 0.5557, 0.6925]]}}, "values": {"volume_Å3_per_atom": 11.18, "density_g_per_cm3": 7.91, "band_gap_eV": 4.4, "least_direct_gap_eV": 4.4, "magnetic_order_without_4f_moments": "antiferromagnetic", "net_spin_moment_without_4f_moments_μB_per_formula_unit": 0.0, "largest_atomic_spin_moment_without_4f_moments_μB": 3.98}, "measured": ["Measured at 293 K: a = 5.596 Å, b = 7.629 Å and c = 5.301 Å (Streltsov and Ishizawa, Acta Crystallographica B, 1999; COD 2003125). The relaxed volume is 1.2% smaller. In the measured cell, the relaxed fractional coordinates put every atom within 0.03 Å of its measured place."], "notes_on_the_results": {"notes": ["Relaxed DyFeO₃: space group Pnma, 20 atoms in the primitive cell, 11.18 Å³ per atom, 7.91 g/cm³", "Neighbours: Dy has 8 O at 2.23 to 2.69 Å [1 more O at 3.18 Å]. Fe has 6 O (4 at 2.00 and 2 at 2.03 Å) [FeO₆ octahedron]. O1 has 2 Fe at 2.00 Å (143° apart) and 2 Dy at 2.23 and 2.29 Å. O2 has 2 Fe at 2.00 and 2.03 Å (145° apart) and 3 Dy (1 at 2.27, 1 at 2.48 and 1 at 2.69 Å). The shortest Dy–Fe distance is 3.07 Å, Dy–Dy 3.70 Å and Fe–Fe 3.80 Å.", "Formation energy: −2.789 eV per atom, from hcp Dy (space group P6_3/mmc, with weak antiferromagnetic 5d moments in PBE0), ferromagnetic bcc Fe (space group Im-3m) and O₂ molecules.", "Magnetism: antiferromagnetic, with no net moment. Spins are opposed in all of the Fe–Fe pairs at 3.80 Å and in all at 3.84 Å. The spins form alternating (110) layers, 2.3 Å apart. The pairs that O bridges at over 140° are Fe–O–Fe at 3.80 Å (143°) and 3.84 Å (145°), all opposed. The moments within atomic spheres, whose radii are about 0.4 of each atom's shortest bond and so grow with it, are Fe ±3.98 μB. Dy's 4f moment is left out, since its 4f electrons are held in the core. r²SCAN searched the magnetic orders from 18 collinear starts, and its best with opposed spins was then relaxed in PBE0, as were parallel spins. In PBE0 it lies 189 meV per Fe below them. In r²SCAN itself, the best order with opposed spins lies 281 meV per Fe below parallel spins.", "r²SCAN had relaxed the crystal to 11.17 Å³ per atom.", "Band gap (PBE0): 4.40 eV, direct, at the zone-boundary point k = (0, 0.5, 0.5). On this structure r²SCAN's gap is 1.66 eV, and direct. Here k is in the reciprocal axes of the conventional cell."]}, "run_times": {"this_calculation": ["Our DFT code, r²SCAN single point, 7 runs (20 atoms): from 12 s (72 k-points, light settings) to 25 s (54 k-points, spin-polarised) on 4 vCPUs (Intel Xeon), summing to 2.2 min.", "Our DFT code, r²SCAN single point, 21 runs (spin-polarised): from 7 s (20 atoms, 72 k-points, light settings) to 46 s (40 atoms, 32 k-points, light settings) on 16 vCPUs, summing to 7.5 min.", "Our DFT code, r²SCAN relaxation, 2 runs (20 atoms, spin-polarised): 12 s (54 k-points, 6 steps) and 17 s (90 k-points, 5 steps) on 16 vCPUs (Intel Xeon).", "Our DFT code, PBE0 single point, 5 runs (20 atoms, spin-polarised): from 71 s to 4.0 min (both of those: 24 k-points) on 16 vCPUs, summing to 14 min.", "Our DFT code, PBEsol+U single point, 2 runs (20 atoms, 18 k-points, spin-polarised): 17 to 18 s each on 4 vCPUs (Intel Xeon).", "Our DFT code, PBE0 relaxation, 2 runs (20 atoms, 24 k-points, spin-polarised, 5 steps): 7.5 to 9.0 min each on 16 vCPUs (AMD EPYC).", "Our DFT code, r²SCAN single point with band energies, 2 runs (20 atoms, 180 k-points, spin-polarised): 18 s (bands at 101 k-points) and 19 s (bands at 5 k-points) on 16 vCPUs.", "Together these used 11 vCPU-hours."]}}